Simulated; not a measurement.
{"formula": "BaZnGaF7", "space_group": "P2_1/c", "property": "spin–orbit splittings at the band edges", "method": {"name": "r²SCAN with spin–orbit coupling", "program": "dft", "known_error": "In our tests on 11 semiconductors with no atom heavier than tellurium, r²SCAN's split-off energies were typically 5% under the measured ones (in Carrier and Wei, arXiv:cond-mat/0403409), while its gaps are usually too narrow, and its spin splittings have had only one test against measurement (Sakano et al., arXiv:1205.3005)."}, "notes": ["The bands, and so the gap, were made self-consistent with spin–orbit coupling, with no atom moved.", "The crystal has an inversion, which with time reversal keeps every level twofold, so no band's spins are split.", "Coordinates of k are in the reciprocal axes of the conventional cell.", "The remaining notes are on the crystal's structure and ground state.", "The gap of a halide in r²SCAN is typically 25 to 35% too narrow, by our tests."], "structure": {"cell": {"a": 5.381, "b": 10.792, "c": 9.053, "beta": 94.91}, "sites": [["Ba", "4e", 0.2221, 0.1682, 0.0406], ["Zn", "4e", 0.1825, 0.5631, 0.1145], ["Ga", "4e", 0.31, 0.6204, 0.7388], ["F", "4e", 0.0152, 0.5209, 0.7254], ["F", "4e", 0.1106, 0.7329, 0.2096], ["F", "4e", 0.1509, 0.095, 0.5018], ["F", "4e", 0.2886, 0.5919, 0.5304], ["F", "4e", 0.3327, 0.6511, 0.9431], ["F", "4e", 0.4007, 0.2112, 0.7798], ["F", "4e", 0.4997, 0.5294, 0.2376]], "relaxed_in": "r²SCAN", "starting_structure": "a measured one from the Crystallography Open Database"}, "values": {"r²SCAN_gap_without_the_coupling_eV": 5.68, "r²SCAN_gap_with_the_coupling_eV": 5.67, "valence_top_at": "zone-boundary point k = (0, 0.5, 0.5)", "conduction_bottom_at": "Γ", "valence_spin_splitting_meV": 0, "valence_spin_splitting_coefficient_α_eV_Å": 0, "conduction_spin_splitting_meV": 0, "conduction_spin_splitting_coefficient_α_eV_Å": 0}, "ground_state": {"method": "r²SCAN", "program": "dft", "energy_above_hull_meV_per_atom": 0, "magnetic_order": "none"}, "notes_on_the_results": {"notes": ["Without the coupling, neither edge is a threefold level that lies clear of the other bands, so no split-off energy is given."]}, "run_times": {"this_property": ["r²SCAN+SOC single point with band energies (40 atoms, 24 k-points, with a search for the band edges over many further k-points): 56 s on 16 vCPUs (AMD EPYC)."]}}